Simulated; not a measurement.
{"formula": "Ce2Ni2Zn", "space_group": "Immm", "property": "magnetic moments under pressure", "method": {"name": "r²SCAN, from cells of slightly less and more volume with the shape and atoms relaxed, at 0 K", "program": "dft", "known_error": "In our tests of r²SCAN on three strongly magnetic metals, the net moment's fall with pressure was within 12% of the measured one in two of them, but three times too small in YFe₂, and in 29 crystals whose d ln m/d ln V was 1 or more, another meta-GGA found no magnetic order in half, and typically differed by a factor of two in the rest."}, "notes": ["The remaining notes are on the crystal's structure and ground state.", "r²SCAN leaves the 4f electron of trivalent Ce at the Fermi level, which can make an insulator a metal. A partly filled 4f shell has several states in r²SCAN, and a calculation can end in one that is up to 0.1 eV per atom above the lowest.", "r²SCAN can give a metal moments that are too large, or that the real one lacks, and can choose the wrong order."], "structure": {"cell": {"a": 4.4, "b": 5.407, "c": 7.844}, "sites": [["Ce", "4i", 0, 0, 0.2994], ["Ni", "4g", 0, 0.2586, 0], ["Zn", "2b", 0, 0.5, 0.5]], "relaxed_in": "r²SCAN", "starting_structure": "a calculated one from the Materials Project"}, "values": {"log_moment_slope_with_log_volume": 4.69, "hydrostatic_bulk_modulus_GPa": 64.9}, "ground_state": {"method": "r²SCAN", "program": "dft", "energy_above_hull_meV_per_atom": 71, "magnetic_order": "antiferromagnetic"}, "notes_on_the_results": {"notes": ["With 2% less and more volume (steps of 0.02 in ln V), and the shape and atoms relaxed, in the same magnetic order, the pressure changes by +1.45 and −1.15 GPa, which is a bulk modulus of 64.9 GPa. Each 1% of volume changes a by 0.19%, b by 0.30% and c by 0.51%.", "The integral of the spin density's size, which is 0.33 μB per atom, changes by −8.56% when squeezed and by +10.22% when stretched, so d ln m/d ln V is 4.69."]}, "run_times": {"this_property": ["r²SCAN relaxation in a fixed cell, 9 runs (10 atoms, 605 k-points, spin-polarised): from 2.4 min (1 step) to 4.3 min (3 steps) on 16 vCPUs (AMD EPYC), summing to 32 min."]}}